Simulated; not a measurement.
{"step": "RhF6* + H* → RhF5* + HF*", "face": "Rh(111)", "about": "Part of a network of reactions for the thermal atomic layer deposition of Rh on itself. The slab was cut from the crystal at rev-vdW-DF2's lattice (a = 3.811 Å), and is 6.6 Å thick, with its lowest 50% of atoms held. In rev-vdW-DF2's tests of this slab with Cl, CO and an adatom, a finer k-mesh than the energies' moved an energy of adsorption by up to 0.01 eV (0.6%), a wider cell (where the site was the same) by 0.04 eV (2.1%), and more held layers by 0.06 eV (3.0%), where the percentages are of those energies' mean size. The clean slab has no moment in rev-vdW-DF2, but r²SCAN+rVV10 has a magnetic state that is 3 meV an atom lower, which isn't used.", "method": "Plane-wave PAW DFT in our DFT code. rev-vdW-DF2 made the structures and vibrations, from starts that learned potentials proposed, and r²SCAN+rVV10, optB88-vdW and RPBE are single points on those structures. optB88-vdW is close kin to rev-vdW-DF2, so their agreement shows little, and RPBE has no dispersion, so it binds large fragments too weakly. A star marks what is adsorbed. Each fragment is alone in its cell on a clean face, where a film that grows is crowded and rough. Energies are electronic, with no zero-point energy unless they say so. The slab is Rh64, with its lowest 32 atoms held, in a cell of 1.01 nm² by 25 Å, with a dipole correction. Its k-mesh is 2×2 shifted for structures and 3×3 shifted for energies, which are extrapolated from a Gaussian smearing of 0.2 eV. Each energy had a search for lower electronic states. rev-vdW-DF2's also tested for a magnet, and the other methods have spin only where it found one. Reactants and products are each at their lowest found, and apart, from runs that aren't among those timed here. For a metal complex that any cycle doses, a whole silane, H2, O2, O3 and N2O, that is only among the forms in which it lands from the gas.", "search": "The learned potential PET-MAD began 36 scans and 80 guesses with the bonds half made, and refined the lowest.", "known_errors": ["Against 9 binding energies of H, O and small molecules on Ru, Rh and Ir, derived from measurements, the mean absolute error was 0.33 eV (29% of the mean size) in rev-vdW-DF2, 0.49 (43%) in r²SCAN+rVV10, 0.33 (29%) in optB88-vdW and 0.29 (25%) in RPBE. In rev-vdW-DF2, all of them were too strong. RPBE's error is mostly that of NH₃ and two alkanes, which it binds too weakly or not at all. In rev-vdW-DF2, 7 differences between them of over 0.2 eV (0.61 on average) were 25% off, and 100% had the right sign. So rev-vdW-DF2 missed our pass mark (0.2 eV and 25%, with differences under 50% off and 85% right in sign). Trends between faces are barely tested. No measured case had a halogen, a precursor or a large ligand, or was on Mo or a compound.", "In all 26 whole reactions that were checked against tabulated enthalpies (of metal halides, carbonyls and RuO₄), all four methods put the way from the gaseous precursor to the film too far uphill, by a mean 1.6 to 1.9 eV a molecule (47% to 57% of the mean size). Their spread doesn't show this error, and how it's shared among the steps is unknown.", "A random 162 steps were searched again on PET-MAD alone, about three times as hard and from another seed. In rev-vdW-DF2 its top was over 0.1 eV lower (about 14% of a typical barrier) in 24, and that much higher in 11. Only 10 of the lower ones were converged saddles that lead to the products, and those were at most 0.5 eV lower.", "As a test of the program alone, VASP made r²SCAN+rVV10 single points on the same structures for 1099 steps of smaller fragments without spin. Its barriers differed from our DFT code's by a mean 0.004 eV (0.6% of their mean size), and by at most 0.03."], "outcome": "Its barrier is unknown, which doesn't show that the step is slow. The search with the potential found no path from these reactants to these products.", "reaction_energy_eV": {"rev-vdW-DF2": -0.99, "r²SCAN+rVV10": -1.15, "optB88-vdW": -0.96, "RPBE": -0.8, "range": "0.35 eV, 36% of their mean size (0.19 eV without RPBE)", "signs": "agree"}, "notes": ["RhF6* is taken as it lands from the gas, with no full bond from its Rh to the slab. A form with one may be much lower, and may be the one in which it lands on another face."], "notes_on_the_results": {"doubts": ["RhF6* has a moment, but r²SCAN+rVV10 would make the whole slab a magnet. So that method ran without spin, and its energy includes rev-vdW-DF2's change with spin, of -0.07 eV."]}, "run_times": ["a search for a fragment's poses with the learned potential PET-MAD (71 atoms): 843 s on 16 vCPUs (AMD EPYC).", "a search for a step's saddles with the learned potential PET-MAD (72 atoms): 3,480 s on 16 vCPUs (AMD EPYC)."]}